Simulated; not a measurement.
{"formula": "La2Ag5Al3", "space_group": "P-4m2", "property": "orbital make-up of the electronic states", "method": {"name": "r²SCAN, with Löwdin's projections of the states", "program": "our DFT code", "known_error": "In our tests on 61 crystals, our DFT code and VASP agreed within 0.05 eV on a centre and 1 point on a share nine times in ten, but another choice of orbitals often changes a share by 10 to 60% of itself, and typically moves a centre by 0.1 eV, or by 0.3 for an early metal's d and 0.7 for a metal's p."}, "notes": ["Our DFT code projects the states on free atoms' orbitals, made orthogonal by Löwdin's method, and our own script averages over energy, so counts and shares are approximate.", "A shell's centre is the mean energy of the middle 80% of its filled states, over all its element's atoms, and its marks are the means around their 10% and 90% points. Its count includes its share of the bonds, so a formally empty shell has one too.", "Energies are from the Fermi level, and states are counted down to −12 eV, or −17 for La 5d and Al 3p. A shell may have gaps between its marks, so its centre is a mean and needn't be a level. Weight in a distant band can pull a mark far out, and the centre too.", "Densities of states are of both spins, and are converged to about 5%, except beside narrow peaks and in dips. Those at the Fermi level are averaged over about 0.1 eV, so beside a steep edge they take in its tail.", "The rest of the states lies in shells that aren't named, such as most elements' outer s, or in no orbital, as between the atoms. Most metals' empty p shells aren't projected on, so their neighbours' counts and shares take in part of that weight.", "The d shell of La is wide enough to take in part of the neighbours' states, so its weight in the filled states and at the Fermi level can be too high.", "The f shell of La is empty in the free atom, so its count is mixed in from other states, and its weight in the filled states and at the Fermi level depends much on the projection."], "values": {"filled_shells": {"La 5d": {"electrons_per_atom": 2.2, "centre_eV": -2.11, "lower_mark_eV": -5.8, "upper_mark_eV": -0.2}, "La 4f": {"electrons_per_atom": 0.1, "centre_eV": -1.7, "lower_mark_eV": -5.3, "upper_mark_eV": -0.2}, "Ag 4d": {"electrons_per_atom": 9.8, "centre_eV": -5.1, "lower_mark_eV": -6.0, "upper_mark_eV": -3.8}, "Al 3p": {"electrons_per_atom": 2.3, "centre_eV": -2.75, "lower_mark_eV": -6.4, "upper_mark_eV": -0.6}}, "states_at_the_fermi_level_per_eV_per_atom": 0.61, "mean_states_per_eV_per_atom_in_ranges_from_the_fermi_level": {"−1.5 to 0 eV": 0.44, "−0.3 to 0 eV": 0.5, "0 to 0.3 eV": 0.59, "0 to 1.5 eV": 0.54}, "shares_at_the_fermi_level_percent": {"La 5d": 45, "Al 3p": 19, "Ag 4d": 5, "La 4f": 3, "the rest": 27}, "states_at_the_fermi_level_per_eV_per_atom_of_its_element": {"La 5d": 1.38, "La 4f": 0.1, "Ag 4d": 0.067, "Al 3p": 0.38}}, "structure": {"cell": {"a": 4.36, "c": 11.483}, "sites": [["La", "2g", 0, 0.5, 0.2605], ["Ag", "1a", 0, 0, 0], ["Ag", "1b", 0.5, 0.5, 0], ["Ag", "1c", 0.5, 0.5, 0.5], ["Ag", "2g", 0, 0.5, 0.8514], ["Al", "1d", 0, 0, 0.5], ["Al", "2g", 0, 0.5, 0.6299]], "relaxed_in": "r²SCAN", "starting_structure": "a calculated one from the Alexandria database"}, "ground_state": {"method": "r²SCAN", "program": "our DFT code", "energy_above_hull_meV_per_atom": 72, "magnetic_order": "none"}, "notes_on_the_results": {"notes": ["Within 1.5 eV of the Fermi level the density of states, per eV and atom and averaged over about 0.1 eV, is highest (0.68) at +1.10 eV. Within 1.5 eV of the Fermi level it is lowest (0.37) at +1.45 eV."]}, "run_times": {"this_property": ["Our DFT code, r²SCAN single point with density of states (10 atoms, 192 k-points, 1,350-point k-mesh for the density of states): 18 s on 16 vCPUs (AMD EPYC)."]}}